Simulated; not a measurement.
{"formula": "BaIn", "space_group": "Cmcm", "property": "surface energy and work function", "of": {"face": "(0 0 1)", "termination": "BaIn, with BaIn at 2.79 Å beneath it as cut"}, "method": {"name": "r²SCAN on a slab", "program": "dft", "known_error": "In our r²SCAN tests, work functions were 0.2 eV too low on average and up to 0.7 (37 faces of 16 crystals), and five elements' mean surface energies within 21% of measurement; compounds' are untested."}, "notes": ["The surface stress is rough: in our test on one face of a metal, it went from 0.8 to 1.9 N/m with the mesh and the thickness.", "The cut breaks 15.3 Ba–In (3.48 to 3.79 Å), 5.7 Ba–Ba (3.74 to 4.25 Å) and 3.8 In–In (3.40 Å) bonds per nm², for the two new faces together.", "The slab is bare and stoichiometric. A learned potential (PET-OMat) chose its cut and starting positions, from which r²SCAN relaxed it, with its middle held. A reconstruction may have been missed, and no other thickness was tried."], "values": {"surface_energy_J_per_m2": 0.52, "work_function_eV": 2.69, "tensile_surface_stress_averaged_over_directions_N_per_m": 1.0, "outer_atoms_move_out_from_slab_middle_A": {"Ba": 0.18, "In": -0.09}}, "structure": {"cell": {"a": 8.243, "b": 12.696, "c": 5.579}, "sites": [["Ba", "4c", 0, 0.1263, 0.25], ["Ba", "4c", 0, 0.678, 0.25], ["In", "8g", 0.198, 0.4233, 0.25]], "relaxed_in": "r²SCAN", "starting_structure": "a calculated one from the Materials Project", "slab": {"atoms": 24, "thickness_A": 16.7, "surface_cell": {"a": 7.57, "b": 7.57, "gamma": 114.0}}}, "ground_state": {"method": "r²SCAN", "program": "dft", "energy_above_hull_meV_per_atom": 0, "magnetic_order": "none"}, "run_times": {"this_property": ["The learned potential PET-OMat, first guess at the structure, which DFT may not use (8 atoms): 7 s on 4 vCPUs (AMD EPYC).", "The learned potential PET-OMat, screening and relaxations of candidate slabs, 3 runs (at most 112 atoms): from 28 s (1 face) to 2.3 min (12 faces) on 16 vCPUs (AMD EPYC), summing to 3.2 min.", "r²SCAN relaxation in a fixed cell, 3 runs (cell with vacuum, 5 steps): from 18 s (16 atoms, 35 k-points) to 39 s (24 atoms, 35 k-points) on 16 vCPUs (AMD EPYC), summing to 90 s.", "r²SCAN single point, 6 runs: from 11 s (8 atoms, 768 k-points) to 38 s (24 atoms, 64 k-points, cell with vacuum) on 16 vCPUs (AMD EPYC), summing to 2.2 min.", "Together these used 1.9 vCPU-hours.", "These runs were for 3 cuts of its faces together."]}}